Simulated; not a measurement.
{"step": "cyclo[C(CH2CH3)CH2CH2CHCH]* → EtCpH* + H*", "abbreviations": {"EtCpH": "1-ethylcyclopentadiene, C7H10"}, "face": "CoSi₂(110)", "about": "Part of a network of reactions for the thermal atomic layer deposition of CoSi2 on itself. The slab was cut from the crystal at rev-vdW-DF2's lattice (a = 5.349 Å), and is 7.6 Å thick, with its lowest 60% of atoms held and Co and Si outermost. In rev-vdW-DF2 its surface energy is 16% above that of the lowest face that was tried, (111), at chemical potentials midway between those of the film's equilibria with its two neighbouring solids. In rev-vdW-DF2's tests of this slab with Cl, CO and an adatom, a finer k-mesh than the energies' moved an energy of adsorption by up to 0.03 eV (1.8%), a wider cell (where the site was the same) by 0.02 eV (1.3%), and more held layers by 0.03 eV (1.8%), where the percentages are of those energies' mean size.", "method": "Plane-wave PAW DFT in our DFT code. rev-vdW-DF2 made the structures and vibrations, from starts that learned potentials proposed, and r²SCAN+rVV10, optB88-vdW and RPBE are single points on those structures. optB88-vdW is close kin to rev-vdW-DF2, so their agreement shows little, and RPBE has no dispersion, so it binds large fragments too weakly. A star marks what is adsorbed. Each fragment is alone in its cell on a clean face, where a film that grows is crowded and rough. Energies are electronic, with no zero-point energy unless they say so. The slab is Co30Si60, with its lowest 54 atoms held, in a cell of 1.21 nm² by 25 Å, with a dipole correction. Its k-mesh is 2×2 shifted for structures and 3×3 shifted for energies, which are extrapolated from a Gaussian smearing of 0.2 eV. Each energy had a search for lower electronic states. rev-vdW-DF2's also tested for a magnet, and the other methods have spin only where it found one. Wavenumbers are with the slab held still, so by the reduced mass the stretch of a bond to one of its atoms is too low, by up to about half where that atom is much the lighter. Reactants and products are each at their lowest found, and apart, from runs that aren't among those timed here. Atoms count as bonded within 1.22 times the sum of their covalent radii plus 0.1 Å, and hollows of different stacking aren't told apart.", "search": "The learned potential PET-MAD began 18 scans and 40 guesses with the bonds half made, and refined the lowest, which it also tried at 24 other places. Another learned potential climbed from 32 copies of the lowest tops. DFT tried 2 of the lowest paths, and a lower one may exist. Moves between sites and conformers are taken to be faster than the step. One calculator jumped between all these structures, which is the likely cause of any warning on its trajectory's energy.", "known_errors": ["Against 15 barriers of small molecules on Ru, Rh, Ir and NiAl, derived from measurements (three are those of functionals that match molecular beams, one of them RPBE), the mean absolute error was 0.41 eV (46% of the mean size) in rev-vdW-DF2, 0.50 (55%) in r²SCAN+rVV10, 0.35 (39%) in optB88-vdW and 0.16 (18%) in RPBE. On average rev-vdW-DF2 put the 7 from the gas 0.56 eV (77%) too low, the 5 splittings on the surface 0.29 eV (31%) too low and the 3 recombinations 0.28 eV (22%) too high. In rev-vdW-DF2, 29 differences between them of over 0.2 eV (0.87 on average) were 58% off, and 86% had the right sign. So rev-vdW-DF2 missed our pass mark (0.2 eV and 25%, with differences under 50% off and 85% right in sign). RPBE met it. Trends between faces are barely tested. No measured case had a halogen, a precursor or a large ligand, or was on Mo or a silicide.", "A random 162 steps were searched again on PET-MAD alone, about three times as hard and from another seed. In rev-vdW-DF2 its top was over 0.1 eV lower (about 14% of a typical barrier) in 24, and that much higher in 11. Only 10 of the lower ones were converged saddles that lead to the products, and those were at most 0.5 eV lower.", "As a test of the program alone, VASP made r²SCAN+rVV10 single points on the same structures for 1099 steps of smaller fragments without spin. Its barriers differed from our DFT code's by a mean 0.004 eV (0.6% of their mean size), and by at most 0.03."], "outcome": "The top is a saddle that was converged on DFT's forces, with a negative curvature along its mode. DFT relaxations from its two sides gave the structures before and after it. Those could stop at 0.05 eV/Å, so either may be a shelf and no true minimum.", "top_above_the_reactants_eV": {"rev-vdW-DF2": 0.66, "r²SCAN+rVV10": 0.51, "optB88-vdW": 0.83, "RPBE": 0.78, "range": "0.32 eV, 46% of their mean size (0.32 eV without RPBE)"}, "reaction_energy_eV": {"rev-vdW-DF2": -0.06, "r²SCAN+rVV10": -0.29, "optB88-vdW": -0.03, "RPBE": 0.43, "range": "0.72 eV, 356% of their mean size (0.26 eV without RPBE)", "signs": "differ, but only by RPBE's"}, "rates": {"about": "By transition-state theory, at kT/h over the highest in free energy of the top and the two sides, with no tunnelling, diffusion or count of equivalent paths. Where two fragments meet, a constant is per site, and is to be multiplied by both coverages. The adsorbate's atoms vibrate harmonically on a rigid slab, with imaginary modes and those under 50 cm⁻¹ raised to that, which understates the entropy of what is loosely bound.", "°C": [200, 300, 400], "forward": {"rev-vdW-DF2_zero_point_change_to_the_top_eV": -0.16, "rev-vdW-DF2_prefactor_over_the_top_at_300_°C_per_s": "2.0e+12", "log10_rate_constant_per_s": {"rev-vdW-DF2": [6.9, 7.9, 8.6], "r²SCAN+rVV10": [8.5, 9.2, 9.7], "optB88-vdW": [5.1, 6.4, 7.3], "RPBE": [5.6, 6.8, 7.7], "range": [3.4, 2.8, 2.4], "range_without_RPBE": [3.4, 2.8, 2.4]}}, "backward": {"rev-vdW-DF2_zero_point_change_to_the_top_eV": -0.01, "rev-vdW-DF2_prefactor_over_the_top_at_300_°C_per_s": "5.3e+13", "log10_rate_constant_per_s": {"rev-vdW-DF2": [6.1, 7.5, 8.5], "r²SCAN+rVV10": [5.2, 6.8, 7.9], "optB88-vdW": [4.6, 6.3, 7.4], "RPBE": [10.0, 10.8, 11.3], "range": [5.4, 4.5, 3.9], "range_without_RPBE": [1.5, 1.2, 1.1]}}}, "in_rev-vdW-DF2": {"apart": {"cyclo[C(CH2CH3)CH2CH2CHCH]*": "C to 1 Co (×2); C to 1 Si", "EtCpH*": "C to 1 Si (×4)", "H*": "H to 1 Co and 1 Si"}, "along_the_path": {"before": {"eV_against_the_top_on_the_structures_mesh": -0.34, "parting_C13–H14_Å": 1.11, "bonded": "C to 1 Co; C to 1 Co and 1 Si (×2)"}, "top": {"eV_against_the_top_on_the_structures_mesh": 0.0, "parting_C13–H14_Å": 1.59, "bonded": "C to 1 Co (×2); C to 1 Co and 1 Si (×2); H to 1 Co"}, "after": {"eV_against_the_top_on_the_structures_mesh": -0.26, "parting_C13–H14_Å": 2.29, "bonded": "C to 1 Co (×2); C to 1 Co and 1 Si (×2); H to 1 Co and 1 Si"}}, "at_the_top": {"bonds_to_the_slab_Å": {"C8–Co(s)": [2.12], "C9–Si(s)": [2.09], "C9–Co(s)": [2.16], "C11–Si(s)": [2.08], "C11–Co(s)": [2.13], "C13–Co(s)": [2.09], "H14–Co(s)": [1.54]}, "own_bonds_Å": {"C1–C5": 1.53, "C5–C8": 1.52, "C8–C9": 1.46, "C9–C11": 1.56, "C11–C13": 1.46, "C8–C16": 1.54, "C13–C16": 1.53}, "bader_charge_e": -0.74, "bader_charges_e": {"C1": 0.03, "C5": 0.06, "C8": -0.11, "C9": -0.4, "C11": -0.39, "C13": -0.09, "C16": 0.03}, "work_function_eV": {"clean": 5.09, "with_it": 4.16}, "d_band_centre_of_the_bonded_atoms_when_clean_eV": -1.17, "largest_move_of_a_slab_atom_Å": 0.28, "wavenumbers_cm-1": "873i 63 104 142 142 179 220 250 274 348 379 410 454 536 592 611 716 756 798 815 876 893 907 935 941 1033 1034 1042 1085 1108 1149 1165 1213 1225 1239 1261 1301 1325 1361 1402 1418 1441 1446 1828 2850 2876 2934 2963 2966 2997 3012 3025 3032 3045", "structure_Å": "C1 0.00 0.00 3.54; H2 -0.43 -0.46 2.64; H3 -0.80 0.58 4.04; H4 0.30 -0.81 4.22; C5 1.20 0.88 3.19; H6 2.01 0.27 2.77; H7 1.60 1.32 4.13; C8 0.88 2.04 2.27; C9 1.95 2.86 1.72; H10 3.00 2.69 1.97; C11 1.46 4.34 1.67; H12 2.20 5.12 1.86; C13 0.13 4.39 2.27; H14 -1.09 4.89 1.36; H15 -0.07 5.24 2.94; C16 -0.20 3.00 2.81; H17 -0.07 3.04 3.91; H18 -1.24 2.68 2.63; Co(s) 1.20 1.45 0.26; Si(s) 1.75 3.55 -0.24; Co(s) -0.03 4.85 0.24"}}, "run_times": ["a search for a fragment's poses with the learned potential PET-MAD (108 atoms): 1,318 s on 16 vCPUs (Intel Xeon).", "a search for a step's saddles with the learned potential PET-MAD (108 atoms): 1,011 s on 16 vCPUs (Intel Xeon).", "rev-vdW-DF2 search for a saddle and its ends in our DFT code, with the learned potential PET-MAD choosing the steps (108 atoms): 1,114 s on 16 vCPUs (AMD EPYC).", "rev-vdW-DF2 relaxation of a slab in our DFT code (90 atoms): 25 s on 16 vCPUs (AMD EPYC).", "rev-vdW-DF2 single point on a slab in our DFT code, with a search for lower electronic states, 3 runs (90 to 108 atoms): 59 to 876 s each on 16 vCPUs (AMD EPYC, Intel Xeon).", "r²SCAN+rVV10 single point on a slab in our DFT code, with a search for lower electronic states, 2 runs (90 to 108 atoms): 132 to 238 s each on 16 vCPUs (AMD EPYC).", "optB88-vdW single point on a slab in our DFT code, with a search for lower electronic states, 2 runs (90 to 108 atoms): 78 to 154 s each on 16 vCPUs (AMD EPYC, Intel Xeon).", "RPBE single point on a slab in our DFT code, with a search for lower electronic states, 2 runs (90 to 108 atoms): 37 to 38 s each on 16 vCPUs (AMD EPYC).", "searches for saddles and their ends with a learned potential, and not DFT (108 atoms): 20 s on one shared H100.", "rev-vdW-DF2 force constants of an adsorbate by finite differences in our DFT code, 3 runs (108 atoms): 868 to 2,088 s each on 16 vCPUs (AMD EPYC, Intel Xeon)."]}